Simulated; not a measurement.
{"film": "TiSi2", "face": "C49-TiSi₂(021)", "precursor": "Ti(CH3)2Cp2", "co_reactants": ["SiCl4", "H2"], "abbreviations": {"CpH": "cyclopentadiene, C5H6", "Cp": "cyclopentadienyl, C5H5"}, "about": "A calculated cycle of thermal atomic layer deposition (ALD), in growth on one face of the film itself, so it says nothing of nucleation on another material. Its values are calculated, and use a measurement only where they say so. The precursor and the process may never have been tried, and volatility wasn't calculated. * marks an adsorbed species, (g) a gas and (s) a solid. Formulas show which atoms are joined, and no multiple bonds.", "caveat": "In rev-vdW-DF2's tests of this slab with Cl, CO and an adatom, a finer k-mesh than the energies' moved an energy of adsorption by up to 0.010 eV (0.7%), a wider cell (where the site was the same) by 0.01 eV (0.8%), and more held layers by 0.04 eV (3.3%), where the percentages are of those energies' mean size. By rev-vdW-DF2's static energies this ending would take up more Si even at the film's Si-poor limit, so a lone fragment here binds to a face that would probably be partly covered. The solid TiSi2 of a cycle's reactions is the usual form, against which this one's static energy is -0.015 eV an atom in rev-vdW-DF2. The film is taken to be this form of the crystal, though it may grow in another, or be amorphous.", "series": ["Thermal ALD on C49-TiSi₂(021) with SiCl4 and then H2, in which the metal's precursor changes", "Thermal ALD on C49-TiSi₂(021) from Ti(CH3)2Cp2, in which the co-reactant changes", "Thermal ALD from Ti(CH3)2Cp2 and SiCl4 and then H2, in which the film or its face changes"], "conditions": "Ti(CH3)2Cp2 at 10 Pa for 2 s, then SiCl4 at 100 Pa for 10 s, then H2 at 100 Pa for 10 s, each followed by 5 s in vacuum.", "method": {"slab": "The slab was cut from the crystal at rev-vdW-DF2's lattice (a = 3.537, b = 13.585, c = 3.572 Å), and is 8.6 Å thick, with its lowest 56% of atoms held and Si outermost. In rev-vdW-DF2 it had the lowest surface energy, by only 0.1%, of 34 endings of 9 low-index faces that aren't polar, each in its smallest cell, at chemical potentials midway between those of the film's equilibria with its two neighbouring solids.", "dft": "Plane-wave PAW DFT in our DFT code. Each adsorbed fragment and each step was calculated alone on a slab about 11 to 14 Å wide. Learned potentials proposed poses and paths, and rev-vdW-DF2 gave the structures and the adsorbates' harmonic vibrations. r²SCAN+rVV10, optB88-vdW and RPBE are single points on those. optB88-vdW is close kin to rev-vdW-DF2, so their agreement shows little. RPBE has no dispersion, and can leave a molecule unbound on those structures, which acts as a false barrier to its landing, so its kinetics means little for bulky precursors.", "network": "The steps were listed by rule: the loss of each ligand, the scissions of small fragments, chosen transfers of H and of ligands, and the ways to volatile products. A step outside that list may be faster. A metal complex or silane that any of our cycles doses is taken only in the pose in which it lands, even where a step makes it on the face. Some have a form that is lower by 0.2 to about 2 eV, so such a step can be far too slow. A larger ligand breaks down only by the one or two routes that a rough search with the learned potential PET-MAD found easiest, and takes H in one order. That choice matters: for one Ru precursor, adding other cycles' carbon fragments cut the growth 7 to 600 times, and the precursor's own deposition thousands of times.", "rates": "Harmonic transition-state theory, on the adsorbates' own modes less a saddle's lowest, with those under 50 cm⁻¹ raised to that, and ideal gases with their full entropy. There's no tunnelling, and equivalent paths count once. Diffusion and a molecule's landing in its adsorbed state are assumed to have no barrier. An atom joins or leaves a solid, with no barrier, as a bare adatom. On a flat face a lone one usually lies well above the solid, so the last ligand may leave more easily at a real step or island. A metal atom can also do so with one of the face's O, as at a kink, and in a further run with one halogen. Either can give etching, which may or may not be real. Where DFT's layers of a compound film's own elements, or of Al or Zn, gather into islands, atoms also pass straight between those and the solids, which can speed etching as well as growth, though a step's values are a lone adatom's. Other atoms first have to leave theirs.", "simulation": "Our own mean-field rate equations, with 15 sites a nm² and nothing fitted to measurements, ran from the clean face for up to 100 cycles. Residues can go on building up for thousands, so even a growth that isn't marked as still changing may later fall, or stop. By-products never return, one with a metal, Si or B but no C or H leaves no faster than its vapour pressure in that functional allows (where it isn't also a reactant, and the calculated solids and 100 Pa of O2 can make it up; RPBE's is often many powers of ten above the others', and can give false etching), and the face keeps its structure. In a cycle, residues stay on top and block the face, and a solid that their chemical potentials favour is only noted. The precursor was also run by itself, on the steps that all its cycles on this face share, and once more with its metal's carbides, nitrides, oxides and phosphides free to grow and one atomic layer of the film within reach. Any carbon of its own can also become graphite, with no barrier, in a third such run, and in no other. In those three its own O, and its N except on a nitride, are crowded as its other fragments are. No other solid has a surface of its own, so the model can miss the growth of an oxide that ends a real window. The cycles ended sooner only where they repeated exactly, or were very slow to integrate. Any others are marked as still changing if their deposit varied by over 5% plus 0.005 atoms a nm² in the last 30, unless they swing. A swing's mean can depend on the time steps. The metal and each calculated compound of the film's two elements can grow, with no barrier to nucleation or to mixing, though a bare metal atom reaches a compound only through its pure solid, and one atomic layer of the earlier film can react in each cycle, or in the whole of a reactant's run by itself. Many windows rest on that depth. Si or B that nothing takes up stays adsorbed, so its dose limits itself by assumption. Bare foreign adatoms that are under 1e-20 a site name no solid, unless the face also holds islands of them, or bare carbon chains.", "crowding": "A fragment's binding weakens as in DFT's layers of it, or of one with the same two or more atoms other than H, and steeply beyond the densest, which a small cell can make too sharp for a large ligand. Any other, and NH3, is raised by the layer's spreading pressure times its van der Waals footprint, and if it's volatile by at most its binding. Any attraction in DFT's layers is left out, unless single atoms gather into islands. A gas with a calculated vapour pressure counts as volatile above 1e-4 Pa, a sharp switch that can itself start or stop the growth. Only this cycle's own layers lend their curves, so another cycle on this face may crowd the same fragment differently. A molecule that may lie on top of the layer takes almost no room, so one that evaporates slowly can pile up past a layer. A metal complex's saddle is raised as its reactants are, and any other by the mean of its two sides. There are no hydrogen bonds between unlike species, so NH3 and H2O are hindered too much. In 5678 of our rev-vdW-DF2 calculations of a fragment or a saddle in a layer of another, made after this rule was chosen, the mean rise was 0.52 eV, and 0.80 eV by this rule, whose mean error was 0.50 eV (77% of the rises' mean size). 40% of those layers were of O, CO, Cl or F, and 75% on pure metals. A full layer can jam, since a step's products need their whole size in it, which can give a false lack of growth. Growth can be very sensitive to those sizes: making one residue 7% smaller cut one cycle's a hundredfold, and giving fragments that differ only in H their own sizes, in place of one, moved some onsets by over 200 K, in several functionals alike. The model also assumes that H crowds only H, that bare metal atoms crowd only each other, that a co-reactant's own O, N, halogen, Si, B, Al or Zn species crowd only each other (but for O beside a halide or oxide precursor), and that all the rest crowd each other. In DFT's layers those groups do crowd each other. The assumption stands in for a real layer's defects and for reactions on top of it, so the groups' amounts can add up to more than a real face holds. One further run has a single group. Where a layer was calculated in two cells, and its lone fragment binds more strongly in the wider one than in the narrower, that gain is left out, as is any smaller repulsion."}, "checks_against_measurements": ["This model missed our pass mark against published processes (70% of each outcome right, and temperatures within 50 K, better than guessing their median and 75% in order). So did an earlier version, whose cases guided its changes. It ran at its own doses, on flat faces, and is fitted to no case, but wasn't built blind to any. Growth counted, self-limited or not, at any temperature that the paper tried, unless one foreign solid stayed favoured. The figures are rev-vdW-DF2's. Its new cases are too few for a pass. Of 6 processes that grew the metal, it grew it in 3, but all of those are just old cases with one more dose. In 6 that grew an oxide or a nitride, it grew no metal, but nothing else either. For 7 precursors, its temperatures of decomposition were a mean 219 K from the published ones (42% of the absolute temperature; +162 K with its sign), or 120 K (23%; +40 K) if their carbon can become graphite, against 85 K for guessing their median. Many of the published ones are only upper bounds, and one is disputed. On the old cases, which are no test of the changes, it grew the metal in 19 of the 24 that did (RPBE in 4, and rev-vdW-DF2 in 2 if every adsorbate crowds every other), and wrongly in 3 of the 11 that didn't. It was off by 78 K (16%; +58 K) in 18 lowest reported temperatures of growth, against 47 K for guessing, and by 267 K (50%; +255 K) in 8 of decomposition, or 126 K (24%; +37 K) with graphite, against 86 K. Temperatures outside 50 to 650 °C count as those ends, and without graphite 9 of the 15 precursors didn't decompose below 650 °C. Most of the processes that grew the metal burn the ligands of Ru, Rh or Ir, and none confirms the model's growth from a chloride, or of a silicide or an aluminide.", "The model also missed our pass mark on published processes for Co, Cu, Ni, Pt, W and four nitrides, with no silicide or aluminide among them. They were listed beforehand, but the model was then changed after runs on closely related cycles, and a few weren't calculated. In rev-vdW-DF2 it grew the metal in 13 of 15 that did (7 if every adsorbate crowds every other, and 4 in RPBE), though two of those were only a Cu precursor's own decomposition. The count stayed at 13 until more of nitrogen's steps were added, which made it 14, but that came after these results had been seen, so the gain is no test. It grew the metal in just 2 of 12 more that had been set aside as poorer tests. It grew a conducting nitride in 2 of 10 that did, and only from 450 °C. Of 28 that gave an oxide, another nitride or nothing, it wrongly grew the conductor in 11 (4 with that crowding), and nothing in 14. With O₂ or O₃ as the only co-reactant, all 12 processes of Co, Cu, Ni and W really gave oxides, but it gave the metal in 7. It was off by a mean 122 K (23% of the absolute temperature; +89 K with its sign) in 11 lowest reported temperatures of growth, most of all on the nitrides, against 79 K for guessing their median. In 11 temperatures of decomposition, many only bounds and none on Cu or Ni, it was off by 264 K (51%; +264 K), or 135 K (26%; +84 K) with graphite, against 66 K. Those figures count as 650 °C the 2 that didn't grow below that, and the 7 that didn't decompose (1 with graphite).", "Against the tabulated enthalpies of 26 whole reactions of 12 precursors (halides, carbonyls and RuO₄), for each molecule of precursor, the mean absolute error was 1.57 eV (47% of the mean size) in rev-vdW-DF2, 1.59 (47%) in r²SCAN+rVV10, 1.94 (57%) in optB88-vdW and 1.76 (52%) in RPBE. Every one was too far uphill in every method, so the methods' spread doesn't show this error. VASP repeated three of them in all but RPBE, and was a further 0.05 to 0.36 eV uphill (2% to 13% of the error). In rev-vdW-DF2, 93 differences between them of over 0.3 eV (5.1 on average) were 15% off, and 95% had the right sign. So rev-vdW-DF2 missed our pass mark (0.5 eV and 15%). For 3 that burn two precursors' ligands, the mean absolute error was 5.53 eV (8.9% of the mean size) in rev-vdW-DF2, 4.46 (7.1%) in r²SCAN+rVV10, 5.67 (9.1%) in optB88-vdW and 4.88 (7.8%) in RPBE. So rev-vdW-DF2 missed our pass mark (the same).", "Against 15 barriers of small molecules on Ru, Rh, Ir and NiAl, derived from measurements (three are those of functionals that match molecular beams, one of them RPBE), the mean absolute error was 0.41 eV (46% of the mean size) in rev-vdW-DF2, 0.50 (55%) in r²SCAN+rVV10, 0.35 (39%) in optB88-vdW and 0.16 (18%) in RPBE. On average rev-vdW-DF2 put the 7 from the gas 0.56 eV (77%) too low, the 5 splittings on the surface 0.29 eV (31%) too low and the 3 recombinations 0.28 eV (22%) too high. In rev-vdW-DF2, 29 differences between them of over 0.2 eV (0.87 on average) were 58% off, and 86% had the right sign. So rev-vdW-DF2 missed our pass mark (0.2 eV and 25%, with differences under 50% off and 85% right in sign). RPBE met it. Trends between faces are barely tested. No measured case had a halogen, a precursor or a large ligand, or was on Mo or a silicide.", "Against 9 binding energies of H, O and small molecules on Ru, Rh and Ir, derived from measurements, the mean absolute error was 0.33 eV (29% of the mean size) in rev-vdW-DF2, 0.49 (43%) in r²SCAN+rVV10, 0.33 (29%) in optB88-vdW and 0.29 (25%) in RPBE. In rev-vdW-DF2, all of them were too strong. RPBE's error is mostly that of NH₃ and two alkanes, which it binds too weakly or not at all. In rev-vdW-DF2, 7 differences between them of over 0.2 eV (0.61 on average) were 25% off, and 100% had the right sign. So rev-vdW-DF2 missed our pass mark (0.2 eV and 25%, with differences under 50% off and 85% right in sign). Trends between faces are barely tested. No measured case had a halogen, a precursor or a large ligand, or was on Mo or a compound."], "this_network": {"fragments": 104, "steps": {"with a saddle": 141, "with no saddle on their lowest proposed path": 3, "with an estimated top": 3, "dropped, since a fragment of theirs falls apart by itself": 1}, "layers": 14}, "how_steps_are_given": "Each functional's list is the reaction energy and the barrier (electronic, in eV), and log10 of the rate constant per second at 200, 300 and 400 °C. All are for the bare face, and count from reactants that lie apart, so crowding changes them. A rate is the constant times each reactant's coverage, and a landing's is for one site at its dose's pressure. The bonds and the prefactor are rev-vdW-DF2's, and the prefactor goes with the electronic barrier at 300 °C. The lists of fastest steps rank only scissions, chosen transfers and desorption, and not additions or most other reverse steps, which may be faster.", "cycle": {"simulation": "rev-vdW-DF2's at 400 °C", "outcome": "no growth of TiSi2, with solid TiC favoured", "route": "A closed route for one unit of film, which doesn't run at any useful rate. It's pieced together from the commonest steps in any of that simulation's cycles, with a preference for taking up a co-reactant and for ordinary by-products.", "net": {"reaction": "Ti(CH3)2Cp2(g) + 2 SiCl4(g) + 8 H2(g) → TiSi2(s) + 6 C2H4(g) + 8 HCl(g)", "electronic energy, and free energy at 200, 300 and 400 °C with each gas at 1 bar, in eV": {"rev-vdW-DF2": [6.91, 4.3, 3.66, 3.05], "r²SCAN+rVV10": [7.57, 4.96, 4.32, 3.71], "optB88-vdW": [7.44, 4.83, 4.19, 3.58], "RPBE": [5.16, 2.56, 1.92, 1.3]}, "agreement": "The functionals agree on the sign at 300 °C, where they differ by up to 2.40 eV, or 68% of its mean size.", "by_other_methods": {"about": "Enthalpy at 298 K, partly from measurement. The gases and the solid's free atoms are in each method, in Gaussians, with rev-vdW-DF2's vibrations. The atoms condense by their elements' measured enthalpies of sublimation (CRC Handbook, 2000), and a compound forms from its elements in rev-vdW-DF2. It has no spin–orbit coupling, whose lowering of a heavy atom would put deposition further downhill. No rate or simulation uses it. Against the tabulated enthalpies of 12 reductions of gaseous halides and oxides by H₂, the mean absolute error was 0.46 eV (20% of the mean size) in ωB97M-V, 0.55 (23%) in ωB97M(2) and 0.35 (15%) in CCSD(T). So ωB97M-V missed our pass mark (0.5 eV and 15%). On the 26 reactions by which the slabs' methods were checked, the mean absolute error was 0.72 eV (21% of the mean size) in ωB97M-V, 0.85 (25%) in ωB97M(2) and 0.32 (9.4%) in CCSD(T). On the 3 that burn ligands, the mean absolute error was 1.68 eV (2.7% of the mean size) in ωB97M-V, 1.68 (2.7%) in ωB97M(2) and 0.32 (2.1%) in CCSD(T) (on the 1 that gave a value). No scored case had Rh or Ir.", "enthalpy_at_25_°C_eV": {"CCSD(T)": 6.78, "ωB97M-V": 6.6, "ωB97M(2)": 6.95}}}, "doses": [{"dose": "Ti(CH3)2Cp2", "sum": "Ti(CH3)2Cp2(g) → Ti(Cp)* + 11/2 H2(g) + 7 C*", "steps": [{"step": "Ti(CH3)2Cp2(g) → Ti(CH3)2Cp2*", "rev-vdW-DF2": [-1.26, 0.0, 3.7, 3.7, 3.7], "r²SCAN+rVV10": [-1.41, 0.0, 3.7, 3.7, 3.7], "optB88-vdW": [-1.31, 0.0, 3.7, 3.7, 3.7], "RPBE": [0.0, 0.0, -2.2, -2.0, -1.8]}, {"step": "Ti(CH3)2Cp2* → Ti(CH3)Cp2* + CH3*", "note": "Its top isn't a converged saddle, but is held where a learned potential's was.", "rev-vdW-DF2": [-0.61, 0.3, 8.4, 9.0, 9.4], "r²SCAN+rVV10": [-0.84, 0.33, 8.1, 8.7, 9.2], "optB88-vdW": [-0.54, 0.3, 8.4, 9.0, 9.4], "RPBE": [-0.62, 0.7, 4.2, 5.5, 6.5], "log10_prefactor": 11.7}, {"step": "Ti(CH3)Cp2* → TiCp2* + CH3*", "note": "Its lowest proposed path had no saddle. Any further barrier is the height of a pose on that path over the lowest one.", "rev-vdW-DF2": [-1.31, 0.0, 13.0, 13.1, 13.1], "r²SCAN+rVV10": [-1.25, 0.0, 13.0, 13.1, 13.1], "optB88-vdW": [-1.26, 0.0, 13.0, 13.1, 13.1], "RPBE": [-0.68, 0.04, 11.6, 11.7, 11.8], "log10_prefactor": 13.1}, {"step": "TiCp2* → Ti(cyclo[CCHCHCHCH])(Cp)* + H*", "rev-vdW-DF2": [-1.11, 0.25, 11.6, 11.9, 12.0], "r²SCAN+rVV10": [-1.15, 0.25, 11.6, 11.8, 12.0], "optB88-vdW": [-1.01, 0.3, 11.1, 11.4, 11.7], "RPBE": [-0.92, 0.35, 10.6, 11.0, 11.3], "bonds_at_the_saddle": "C–H 1.48 Å", "log10_prefactor": 14.1}, {"step": "Ti(cyclo[CCHCHCHCH])(Cp)* → Ti(Cp)* + cyclo[CCHCHCHCH]*", "rev-vdW-DF2": [0.23, 1.17, 1.3, 3.3, 4.8], "r²SCAN+rVV10": [0.23, 1.14, 1.6, 3.6, 5.0], "optB88-vdW": [0.37, 1.07, 2.2, 4.2, 5.5], "RPBE": [0.43, 1.12, 1.7, 3.7, 5.2], "bonds_at_the_saddle": "Ti–C 2.66 Å", "log10_prefactor": 13.6}, {"step": "cyclo[CCHCHCHCH]* → cyclo[CCCHCHCH]* + H*", "rev-vdW-DF2": [-0.4, 0.26, 11.3, 11.6, 11.8], "r²SCAN+rVV10": [-0.45, 0.28, 11.0, 11.4, 11.7], "optB88-vdW": [-0.4, 0.26, 11.3, 11.6, 11.9], "RPBE": [-0.39, 0.07, 13.0, 13.1, 13.1], "bonds_at_the_saddle": "C–H 1.54 Å", "log10_prefactor": 13.9}, {"step": "cyclo[CCCHCHCH]* → CCHCHCHC*", "rev-vdW-DF2": [0.38, 1.5, -1.7, 1.1, 3.0], "r²SCAN+rVV10": [0.32, 1.6, -2.7, 0.2, 2.3], "optB88-vdW": [0.31, 1.4, -0.6, 2.0, 3.8], "RPBE": [0.23, 1.25, 1.0, 3.3, 4.9], "bonds_at_the_saddle": "C–C 1.97 Å", "log10_prefactor": 14.3}, {"step": "CCHCHCHC* → CHCHCHC* + C*", "rev-vdW-DF2": [-0.29, 1.02, 2.1, 4.0, 5.4], "r²SCAN+rVV10": [-0.24, 1.11, 1.2, 3.2, 4.7], "optB88-vdW": [-0.28, 0.94, 3.0, 4.7, 6.0], "RPBE": [0.06, 1.01, 2.2, 4.1, 5.4], "bonds_at_the_saddle": "C–C 2.16 Å", "log10_prefactor": 13.0}, {"step": "CHCHCHC* → CCHCHC* + H*", "rev-vdW-DF2": [0.05, 0.71, 7.0, 8.0, 8.8], "r²SCAN+rVV10": [-0.16, 0.75, 6.5, 7.7, 8.5], "optB88-vdW": [0.01, 0.76, 6.4, 7.5, 8.4], "RPBE": [-0.06, 0.76, 6.4, 7.6, 8.4], "bonds_at_the_saddle": "C–H 1.63 Å", "log10_prefactor": 14.3}, {"step": "CCHCHC* → CHCHC* + C*", "rev-vdW-DF2": [-0.46, 1.37, -1.1, 1.4, 3.2], "r²SCAN+rVV10": [-0.46, 1.48, -2.2, 0.5, 2.4], "optB88-vdW": [-0.51, 1.33, -0.6, 1.8, 3.5], "RPBE": [-0.29, 1.39, -1.3, 1.2, 3.0], "bonds_at_the_saddle": "C–C 2.14 Å", "log10_prefactor": 13.5}, {"step": "CHCHC* → CHCC* + H*", "rev-vdW-DF2": [0.44, 1.53, -1.4, 1.2, 3.0], "r²SCAN+rVV10": [0.39, 1.6, -2.2, 0.5, 2.4], "optB88-vdW": [0.44, 1.59, -2.0, 0.7, 2.6], "RPBE": [0.52, 1.63, -2.5, 0.3, 2.2], "bonds_at_the_saddle": "C–H 1.34 Å", "log10_prefactor": 14.6}, {"step": "CHCC* → C2* + CH*", "rev-vdW-DF2": [0.15, 1.49, -2.3, 0.4, 2.2], "r²SCAN+rVV10": [0.05, 1.68, -4.3, -1.3, 0.8], "optB88-vdW": [0.21, 1.51, -2.5, 0.2, 2.1], "RPBE": [0.09, 1.6, -3.4, -0.6, 1.4], "bonds_at_the_saddle": "C–C 2.12 Å", "log10_prefactor": 13.5}, {"step": "C2* → 2 C*", "rev-vdW-DF2": [-0.84, 0.88, 4.4, 6.0, 7.1], "r²SCAN+rVV10": [-0.97, 0.98, 3.3, 5.1, 6.4], "optB88-vdW": [-0.97, 0.83, 4.9, 6.4, 7.5], "RPBE": [-0.67, 1.02, 2.9, 4.7, 6.0], "bonds_at_the_saddle": "C–C 1.94 Å", "log10_prefactor": 13.7}, {"step": "CH3* → CH2* + H*", "times": "2", "rev-vdW-DF2": [0.42, 0.92, 4.4, 5.9, 6.9], "r²SCAN+rVV10": [0.42, 1.0, 3.5, 5.1, 6.3], "optB88-vdW": [0.41, 0.94, 4.1, 5.7, 6.7], "RPBE": [0.51, 1.01, 3.4, 5.1, 6.2], "bonds_at_the_saddle": "C–H 1.79 Å", "log10_prefactor": 13.9}, {"step": "CH2* → CH* + H*", "times": "2", "rev-vdW-DF2": [-0.33, 0.75, 6.2, 7.3, 8.2], "r²SCAN+rVV10": [-0.45, 0.84, 5.2, 6.6, 7.5], "optB88-vdW": [-0.29, 0.82, 5.4, 6.8, 7.7], "RPBE": [-0.23, 0.87, 4.9, 6.3, 7.3], "bonds_at_the_saddle": "C–H 1.64 Å", "log10_prefactor": 14.0}, {"step": "CH* → C* + H*", "times": "3", "rev-vdW-DF2": [0.19, 1.5, -1.5, 1.1, 2.9], "r²SCAN+rVV10": [0.19, 1.67, -3.3, -0.5, 1.6], "optB88-vdW": [0.15, 1.51, -1.6, 1.0, 2.8], "RPBE": [0.3, 1.57, -2.3, 0.4, 2.3], "bonds_at_the_saddle": "C–H 1.61 Å", "log10_prefactor": 14.2}, {"step": "2 H* → H2*", "times": "11/2", "note": "Its top is the highest of several saddles.", "rev-vdW-DF2": [0.77, 0.95, 3.6, 5.5, 6.8], "r²SCAN+rVV10": [0.99, 1.16, 1.5, 3.7, 5.3], "optB88-vdW": [0.72, 0.92, 4.0, 5.9, 7.1], "RPBE": [0.57, 0.84, 4.9, 6.5, 7.7], "bonds_at_the_saddle": "H–H 0.77 Å", "log10_prefactor": 13.9}, {"step": "H2* → H2(g)", "times": "11/2", "rev-vdW-DF2": [0.05, 0.05, 11.1, 11.0, 11.0], "r²SCAN+rVV10": [0.04, 0.04, 11.2, 11.1, 11.0], "optB88-vdW": [0.06, 0.06, 11.0, 10.9, 10.9], "RPBE": [-0.01, 0.0, 11.7, 11.5, 11.4], "log10_prefactor": 11.5}]}, {"dose": "SiCl4", "sum": "2 SiCl4(g) → 8 Cl* + 2 Si*", "steps": [{"step": "SiCl4(g) → SiCl4*", "times": "2", "rev-vdW-DF2": [-0.35, 0.0, 4.8, 4.8, 4.6], "r²SCAN+rVV10": [-0.36, 0.0, 4.8, 4.8, 4.6], "optB88-vdW": [-0.46, 0.0, 4.8, 4.8, 4.7], "RPBE": [0.19, 0.19, -0.5, 0.0, 0.5]}, {"step": "SiCl4* → SiCl3* + Cl*", "times": "2", "note": "Its top is the highest of several saddles.", "rev-vdW-DF2": [-1.21, 0.52, 6.8, 7.8, 8.4], "r²SCAN+rVV10": [-1.3, 0.63, 5.7, 6.8, 7.6], "optB88-vdW": [-1.15, 0.56, 6.4, 7.5, 8.2], "RPBE": [-0.62, 0.99, 1.8, 3.6, 4.9], "bonds_at_the_saddle": "Cl–Si 2.14 Å", "log10_prefactor": 12.4}, {"step": "SiCl3* → SiCl2* + Cl*", "times": "2", "rev-vdW-DF2": [-0.6, 0.35, 8.8, 9.5, 9.9], "r²SCAN+rVV10": [-0.65, 0.55, 6.8, 7.8, 8.5], "optB88-vdW": [-0.5, 0.42, 8.1, 8.8, 9.4], "RPBE": [-0.47, 0.42, 8.1, 8.9, 9.4], "bonds_at_the_saddle": "Cl–Si 2.39 Å", "log10_prefactor": 12.6}, {"step": "SiCl2* → SiCl* + Cl*", "times": "2", "rev-vdW-DF2": [-0.72, 0.4, 8.2, 9.0, 9.5], "r²SCAN+rVV10": [-0.73, 0.6, 6.2, 7.3, 8.0], "optB88-vdW": [-0.6, 0.45, 7.7, 8.5, 9.1], "RPBE": [-0.56, 0.66, 5.4, 6.7, 7.5], "bonds_at_the_saddle": "Si–Cl 2.38 Å", "log10_prefactor": 12.5}, {"step": "SiCl* → Cl* + Si*", "times": "2", "rev-vdW-DF2": [-0.18, 0.71, 5.0, 6.3, 7.2], "r²SCAN+rVV10": [-0.22, 0.82, 3.9, 5.4, 6.4], "optB88-vdW": [-0.23, 0.74, 4.7, 6.0, 7.0], "RPBE": [0.05, 0.78, 4.3, 5.7, 6.7], "bonds_at_the_saddle": "Si–Cl 2.57 Å", "log10_prefactor": 12.6}]}, {"dose": "H2", "sum": "Ti(Cp)* + 27/2 H2(g) + 8 Cl* + 2 Si* + 7 C* → TiSi2(s) + 6 C2H4(g) + 8 HCl(g)", "steps": [{"step": "Ti(Cp)* → Ti(cyclo[CCHCHCHCH])* + H*", "rev-vdW-DF2": [0.31, 2.03, -7.3, -3.8, -1.4], "r²SCAN+rVV10": [0.26, 2.1, -8.0, -4.4, -1.9], "optB88-vdW": [0.38, 2.15, -8.5, -4.8, -2.2], "RPBE": [0.7, 2.28, -10.0, -6.1, -3.3], "bonds_at_the_saddle": "C–H 1.65 Å", "log10_prefactor": 14.0}, {"step": "Ti(cyclo[CCHCHCHCH])* → Ti* + cyclo[CCHCHCHCH]*", "rev-vdW-DF2": [1.42, 2.31, -10.9, -6.7, -3.7], "r²SCAN+rVV10": [1.44, 2.4, -11.9, -7.4, -4.3], "optB88-vdW": [1.49, 2.24, -10.2, -6.1, -3.2], "RPBE": [1.65, 2.0, -7.6, -4.0, -1.4], "bonds_at_the_saddle": "Ti–C 3.13 Å", "log10_prefactor": 13.6}, {"step": "cyclo[CCHCHCHCH]* → cyclo[CCCHCHCH]* + H*", "values": "as above"}, {"step": "cyclo[CCCHCHCH]* → CCHCHCHC*", "values": "as above"}, {"step": "CCHCHCHC* → CHCHCHC* + C*", "values": "as above"}, {"step": "CHCHCHC* → CCHCHC* + H*", "values": "as above"}, {"step": "CCHCHC* → CHCHC* + C*", "values": "as above"}, {"step": "CHCHC* → CHCC* + H*", "values": "as above"}, {"step": "CHCC* → C2* + CH*", "values": "as above"}, {"step": "H2(g) → H2*", "times": "27/2", "rev-vdW-DF2": [-0.05, 0.0, 5.8, 5.7, 5.7], "r²SCAN+rVV10": [-0.04, 0.0, 5.8, 5.7, 5.7], "optB88-vdW": [-0.06, 0.0, 5.8, 5.7, 5.7], "RPBE": [0.01, 0.01, 5.8, 5.7, 5.7]}, {"step": "H2* → 2 H*", "times": "27/2", "note": "Its top is the highest of several saddles.", "rev-vdW-DF2": [-0.77, 0.18, 8.2, 8.5, 8.7], "r²SCAN+rVV10": [-0.99, 0.16, 8.4, 8.7, 8.9], "optB88-vdW": [-0.72, 0.2, 8.0, 8.4, 8.6], "RPBE": [-0.57, 0.27, 7.2, 7.7, 8.1], "bonds_at_the_saddle": "H–H 0.77 Å", "log10_prefactor": 10.1}, {"step": "C2* + H* → CHC*", "rev-vdW-DF2": [-0.37, 0.89, 4.1, 5.8, 6.9], "r²SCAN+rVV10": [-0.26, 1.03, 2.7, 4.5, 5.9], "optB88-vdW": [-0.4, 0.88, 4.2, 5.8, 6.9], "RPBE": [-0.35, 0.99, 3.0, 4.9, 6.1], "bonds_at_the_saddle": "C–H 1.50 Å", "log10_prefactor": 13.6}, {"step": "Cl* + H* → HCl*", "times": "8", "rev-vdW-DF2": [1.66, 1.71, -4.5, -1.3, 0.9], "r²SCAN+rVV10": [1.87, 1.92, -6.7, -3.1, -0.7], "optB88-vdW": [1.63, 1.7, -4.3, -1.2, 1.0], "RPBE": [1.31, 1.49, -2.0, 0.7, 2.6], "bonds_at_the_saddle": "Cl–H 1.43 Å", "log10_prefactor": 13.7}, {"step": "HCl* → HCl(g)", "times": "8", "rev-vdW-DF2": [0.25, 0.25, 11.9, 12.2, 12.4], "r²SCAN+rVV10": [0.24, 0.24, 11.9, 12.2, 12.4], "optB88-vdW": [0.28, 0.28, 11.5, 11.9, 12.2], "RPBE": [0.01, 0.01, 13.0, 13.1, 13.1], "log10_prefactor": 14.4}, {"step": "C* + H* → CH*", "times": "4", "rev-vdW-DF2": [-0.19, 1.31, -0.4, 2.0, 3.7], "r²SCAN+rVV10": [-0.19, 1.48, -2.2, 0.5, 2.4], "optB88-vdW": [-0.15, 1.36, -0.9, 1.6, 3.3], "RPBE": [-0.3, 1.27, 0.0, 2.3, 3.9], "bonds_at_the_saddle": "C–H 1.61 Å", "log10_prefactor": 13.5}, {"step": "CH* + C* → CHC*", "times": "5", "rev-vdW-DF2": [0.67, 1.46, -2.6, 0.1, 2.0], "r²SCAN+rVV10": [0.9, 1.62, -4.4, -1.4, 0.7], "optB88-vdW": [0.71, 1.52, -3.3, -0.5, 1.5], "RPBE": [0.62, 1.4, -2.0, 0.6, 2.4], "bonds_at_the_saddle": "C–C 1.98 Å", "log10_prefactor": 12.9}, {"step": "CHC* + H* → C2H2*", "times": "6", "rev-vdW-DF2": [-0.1, 0.41, 8.8, 9.5, 10.0], "r²SCAN+rVV10": [-0.15, 0.45, 8.3, 9.1, 9.7], "optB88-vdW": [-0.12, 0.44, 8.4, 9.2, 9.7], "RPBE": [-0.25, 0.41, 8.7, 9.5, 10.0], "bonds_at_the_saddle": "C–H 1.56 Å", "log10_prefactor": 13.1}, {"step": "C2H2* + H* → CH2CH*", "times": "6", "rev-vdW-DF2": [-0.15, 0.59, 7.4, 8.4, 9.1], "r²SCAN+rVV10": [-0.08, 0.7, 6.2, 7.4, 8.3], "optB88-vdW": [-0.19, 0.65, 6.8, 7.9, 8.7], "RPBE": [-0.23, 0.67, 6.5, 7.7, 8.5], "bonds_at_the_saddle": "C–H 1.62 Å", "log10_prefactor": 13.6}, {"step": "CH2CH* + H* → C2H4*", "times": "6", "rev-vdW-DF2": [0.06, 0.88, 4.0, 5.6, 6.6], "r²SCAN+rVV10": [0.03, 0.93, 3.5, 5.1, 6.2], "optB88-vdW": [0.07, 0.98, 3.0, 4.7, 5.9], "RPBE": [-0.07, 0.98, 3.0, 4.7, 5.9], "bonds_at_the_saddle": "C–H 1.60 Å", "log10_prefactor": 13.3}, {"step": "C2H4* → C2H4(g)", "times": "6", "rev-vdW-DF2": [1.18, 1.18, 4.8, 6.9, 8.3], "r²SCAN+rVV10": [1.41, 1.41, 2.4, 4.9, 6.6], "optB88-vdW": [1.13, 1.13, 5.4, 7.4, 8.7], "RPBE": [0.52, 0.52, 11.9, 12.7, 13.1], "log10_prefactor": 17.3}, {"step": "Ti* → Ti(s)", "reaction_energy_eV": {"rev-vdW-DF2": 0.47, "r²SCAN+rVV10": 0.6, "optB88-vdW": 0.43, "RPBE": 0.49}}, {"step": "1/2 Ti(s) + Si* → 1/2 TiSi2(s)", "times": "2", "reaction_energy_eV": {"rev-vdW-DF2": -0.81, "r²SCAN+rVV10": -0.82, "optB88-vdW": -0.71, "RPBE": -0.78}}]}]}, "competing_reactions": {"fastest_steps_of_each_reactant_and_ligand": {"Ti(CH3)2Cp2*": [{"step": "Ti(CH3)2Cp2* → Ti(CH3)Cp2* + CH3*", "values": "as above"}, {"step": "Ti(CH3)2Cp2* → Ti(CH3)2Cp2(g)", "rev-vdW-DF2": [1.26, 1.26, 5.5, 7.7, 9.2], "r²SCAN+rVV10": [1.41, 1.41, 3.9, 6.3, 8.0], "optB88-vdW": [1.31, 1.31, 5.0, 7.3, 8.8], "RPBE": [0.0, 0.0, 13.0, 13.1, 13.1], "log10_prefactor": 18.8}, {"step": "Ti(CH3)2Cp2* → Ti(CH2)(CH3)Cp2* + H*", "rev-vdW-DF2": [-0.45, 1.24, 1.4, 3.4, 4.8], "r²SCAN+rVV10": [-0.49, 1.32, 0.5, 2.6, 4.2], "optB88-vdW": [-0.46, 1.29, 0.8, 2.9, 4.4], "RPBE": [-0.16, 1.49, -1.3, 1.1, 2.9], "bonds_at_the_saddle": "C–H 1.62 Å", "log10_prefactor": 14.3}], "SiCl4*": [{"step": "SiCl4* → SiCl4(g)", "rev-vdW-DF2": [0.35, 0.35, 12.5, 13.0, 13.1], "r²SCAN+rVV10": [0.36, 0.36, 12.5, 12.9, 13.1], "optB88-vdW": [0.46, 0.46, 11.4, 12.1, 12.5], "RPBE": [-0.19, 0.0, 13.0, 13.1, 13.1], "log10_prefactor": 16.1}, {"step": "SiCl4* → SiCl3* + Cl*", "values": "as above"}], "H2*": [{"step": "H2* → H2(g)", "values": "as above"}, {"step": "H2* → 2 H*", "values": "as above"}], "CH3*": [{"step": "CH3* → CH2* + H*", "values": "as above"}, {"step": "CH3* → CH3(g)", "rev-vdW-DF2": [2.7, 2.7, -11.0, -6.2, -2.9], "r²SCAN+rVV10": [2.68, 2.68, -10.7, -6.0, -2.7], "optB88-vdW": [2.64, 2.64, -10.3, -5.7, -2.4], "RPBE": [2.16, 2.16, -5.2, -1.4, 1.2], "log10_prefactor": 17.6}], "(Cp)*": [{"step": "(Cp)* → cyclo[CCHCHCHCH]* + H*", "rev-vdW-DF2": [-0.24, 0.86, 5.6, 7.0, 7.9], "r²SCAN+rVV10": [-0.32, 0.94, 4.7, 6.2, 7.3], "optB88-vdW": [-0.09, 0.89, 5.3, 6.7, 7.7], "RPBE": [0.19, 0.8, 6.3, 7.5, 8.4], "bonds_at_the_saddle": "C–H 1.65 Å", "log10_prefactor": 14.5}, {"step": "(Cp)* → CHCHCHCHCH*", "rev-vdW-DF2": [-0.21, 0.87, 4.2, 5.6, 6.6], "r²SCAN+rVV10": [-0.2, 0.88, 4.1, 5.5, 6.5], "optB88-vdW": [-0.12, 0.97, 3.1, 4.7, 5.9], "RPBE": [0.16, 1.16, 1.1, 3.1, 4.4], "bonds_at_the_saddle": "C–C 2.21 Å", "log10_prefactor": 13.3}]}, "the_precursor_alone": {"about": "One dose and purge of the precursor on the clean face at 400 °C, in rev-vdW-DF2's simulation.", "gases_given_off_less_taken_up_per_nm2": {"H2(g)": 3.4, "Ti(CH3)2Cp2(g)": -0.66}, "left_on_each_nm2": {"Si*": 3.8, "C*": 2.3, "CHCC*": 0.72, "Ti(Cp)*": 0.49, "Ti(cyclo[CCHCHCHCH])*": 0.18, "C2*": 0.088}, "one_of_its_routes": "Ti(CH3)2Cp2(g) → Ti(Cp)* + CHCC* + 5 H2(g) + 4 C*", "steps": [{"step": "Ti(CH3)2Cp2(g) → Ti(CH3)2Cp2*", "values": "as above"}, {"step": "Ti(CH3)2Cp2* → Ti(CH3)Cp2* + CH3*", "values": "as above"}, {"step": "Ti(CH3)Cp2* → TiCp2* + CH3*", "values": "as above"}, {"step": "TiCp2* → Ti(cyclo[CCHCHCHCH])(Cp)* + H*", "values": "as above"}, {"step": "Ti(cyclo[CCHCHCHCH])(Cp)* → Ti(Cp)* + cyclo[CCHCHCHCH]*", "values": "as above"}, {"step": "cyclo[CCHCHCHCH]* → cyclo[CCCHCHCH]* + H*", "values": "as above"}, {"step": "cyclo[CCCHCHCH]* → CCHCHCHC*", "values": "as above"}, {"step": "CCHCHCHC* → CHCHCHC* + C*", "values": "as above"}, {"step": "CHCHCHC* → CCHCHC* + H*", "values": "as above"}, {"step": "CCHCHC* → CHCHC* + C*", "values": "as above"}, {"step": "CHCHC* → CHCC* + H*", "values": "as above"}, {"step": "CH3* → CH2* + H*", "times": "2", "values": "as above"}, {"step": "CH2* → CH* + H*", "times": "2", "values": "as above"}, {"step": "CH* → C* + H*", "times": "2", "values": "as above"}, {"step": "2 H* → H2*", "times": "5", "values": "as above"}, {"step": "H2* → H2(g)", "times": "5", "values": "as above"}]}, "by_thermodynamics": {"about": "Each reactant's most favourable overall reaction by itself or with the film, whatever its rate, among the calculated solids and this network's gases, by rev-vdW-DF2's free energy at 300 °C.", "Ti(CH3)2Cp2": {"reaction": "11/3 TiSi2(s) + Ti(CH3)2Cp2(g) → 22/3 SiC(s) + 14/3 TiC(s) + 8 H2(g)", "electronic energy, and free energy at 200, 300 and 400 °C with each gas at 1 bar, in eV": {"rev-vdW-DF2": [-6.19, -11.1, -11.76, -12.43], "r²SCAN+rVV10": [-6.89, -11.8, -12.46, -13.13], "optB88-vdW": [-7.34, -12.25, -12.91, -13.58], "RPBE": [-2.27, -7.18, -7.84, -8.51]}, "agreement": "The functionals agree on the sign at 300 °C, where they differ by up to 5.07 eV, or 45% of its mean size."}, "SiCl4": {"reaction": "TiSi2(s) + SiCl4(g) → 3 Si(s) + TiCl4(g)", "electronic energy, and free energy at 200, 300 and 400 °C with each gas at 1 bar, in eV": {"rev-vdW-DF2": [-0.27, -0.35, -0.36, -0.38], "r²SCAN+rVV10": [-0.23, -0.3, -0.32, -0.34], "optB88-vdW": [-0.7, -0.78, -0.79, -0.81], "RPBE": [-0.36, -0.43, -0.45, -0.47]}, "agreement": "The functionals agree on the sign at 300 °C, where they differ by up to 0.47 eV, or 98% of its mean size."}, "H2": "none"}, "decomposition_in_the_gas": {"method": "Single points in Gaussian bases in our DFT code, on PBE0-D3(BJ) structures, for the single steps that a search with the learned potential OrbMol-v2 found likeliest. Saddles have transition-state theory's rates, and bonds that break without one a ceiling, from rejoining at every collision. The rates are for 10 Pa of the vapour in 100 Pa of N2, and are forward ones alone, so less is lost where the products rejoin. Surfaces, chains and routes of several steps aren't counted, and can be far faster. Against 5 measured rates of silanes' and aluminium alkyls' eliminations at high pressure, the rates were off by a mean factor of 18.1 in ωB97M-V, 19.8 in PBE0-D3(BJ) and 86.0 in r²SCAN-D4. As free-energy barriers, in ωB97M-V, 8 differences between them of over 0.2 eV (0.68 on average) were 29% off, and 100% had the right sign. So ωB97M-V missed our pass mark (tenfold, with differences under 50% off and 85% right in sign). No transition metal's rate was checked, nor the slowing at low pressure. These rates aren't in the simulation.", "Ti(CH3)2Cp2": {"fastest_at_400_°C": "Ti(CH3)2Cp2 → Ti(CH3)Cp2 + CH3", "log10 of a ceiling on the calculated channels' forward rate per second at 200, 300 and 400 °C": {"ωB97M-V": [1.0, 4.1, 6.0], "PBE0-D3(BJ)": [1.0, 4.1, 6.0], "r²SCAN-D4": [0.5, 3.6, 5.8], "ωB97M(2)": [-0.6, 2.1, 4.5], "CCSD(T)": [-0.4, 2.2, 4.4]}}, "SiCl4": {"fastest_at_400_°C": "SiCl4 → SiCl3 + Cl", "log10 of a ceiling on the calculated channels' forward rate per second at 200, 300 and 400 °C": {"ωB97M-V": [-33.7, -25.2, -19.3], "PBE0-D3(BJ)": [-31.8, -23.6, -18.0], "r²SCAN-D4": [-31.6, -23.5, -17.9], "ωB97M(2)": [-33.3, -24.9, -19.1], "CCSD(T)": [-32.7, -24.4, -18.6]}}, "H2": {"fastest_at_400_°C": "H2 → 2 H", "log10 of a ceiling on the calculated channels' forward rate per second at 200, 300 and 400 °C": {"ωB97M-V": [-39.8, -31.6, -25.8], "PBE0-D3(BJ)": [-38.0, -30.1, -24.5], "r²SCAN-D4": [-39.4, -31.3, -25.6], "ωB97M(2)": [-39.8, -31.6, -25.8], "CCSD(T)": [-40.2, -31.9, -26.1]}}}}, "simulated_growth": {"about": "Simulated every 25 °C. Growth is the metal's atoms a nm² in the last cycle, and counts from 0.15. It's unlimited, as in chemical vapour deposition, if it's over 30 or if a dose of the precursor by itself still deposits over a quarter as much after 200 to 1,900 s of it, on the shared steps, which lack any traps or routes that this cycle's add. That deposit may then still be changing, by tenfold or more. What one reactant deposits otherwise is named at about that share, and etching is a net loss of the metal. Such rates assume an endless supply of gas. Self-limited growth needn't be saturated, since the cycle may clear the residues that stop a reactant by itself. A window is where growth is self-limited, the metal's share of the deposit is within 9 at.% of the film's, the precursor doesn't go on depositing with its residues, and no foreign solid is named. One is named only if it's favoured at the end of every dose (in unlimited growth, of the precursor's), among the elements and the incomplete set of compounds, nearly all binary, that were calculated. The face also has to hold over one atom a nm² of each of its foreign elements, even if only in whole ligands, so a solid may be favoured within a window too. Of several, the one that gains most for each of its atoms is named, though another may be more stable. All four functionals put every checked deposition from a halide, a carbonyl or RuO4 too far uphill, by about half of its enthalpy's mean size, so a lack of growth, or etching, may be false even where they agree.", "doubt": "The precursor's carbon has no sink in the model's main runs, so any that stays shuts the face, and limits the growth by assumption. A lack of deposition by the precursor alone, or a window's upper end, is therefore no sign that it's stable. In the other limit, if its carbon can also become graphite with no barrier, which may be too easy, the precursor alone first goes on depositing at 500 °C in rev-vdW-DF2. Only bare C atoms and chains become graphite, so any other fragments can jam the face, and delay that by over 100 K.", "rev-vdW-DF2": {"outcomes": {"50 to 650 °C": "no growth of TiSi2, with solid TiC favoured"}, "°C": [100, 150, 200, 250, 300, 350, 400], "Ti in a cycle": [0, 0, 0, 0, 0, 0, 0.0073], "Si in a cycle": [0, 0, 0, 0, 0, 0, 0.0051], "Ti from the precursor alone, with no sink for its carbon": [0, 0, 0, 0, 0, 0, 0], "Ti from the precursor alone, if its residues can form solids, and its carbon graphite, with no barrier": [0, 0, 0, 0, 0, 0, 0], "C left in broken ligands by its first dose": [8.0, 7.7, 7.4, 7.1, 6.7, 5.4, 5.5], "at_400_°C_where_the_cycles_give_no_growth": {"left_on_each_nm2": {"Si*": 3.8, "Ti(Cp)*": 1.0, "Ti(cyclo[CCHCHCHCH])*": 0.73, "C*": 0.55}, "most_limiting_step": "Ti(cyclo[CCHCHCHCH])* → Ti* + cyclo[CCHCHCHCH]*, in the dose and purge of SiCl4. Its barrier on the bare face is 2.31 eV. Made ten times faster both ways, it raises the growth a few cycles later from 0.0074 to 0.055, the most of 20 tried that pile up no residue. Over the last 20 of 200 more cycles the mean growth is 0.015 with that haste, and 0.0077 without. It makes a bare adatom, which real growth may not need."}}, "r²SCAN+rVV10": {"outcomes": {"50 to 425 °C": "no growth of TiSi2, with solid SiC favoured", "450 to 525 °C": "no growth of TiSi2, with solid TiC favoured", "550 to 575 °C": "no growth of TiSi2, with solid SiC favoured", "600 to 650 °C": "no growth of TiSi2, with solid TiC favoured"}, "°C": [100, 150, 200, 250, 300, 350, 400], "Ti in a cycle": [0, 0, 0, 0, 0, 0, 0], "Si in a cycle": [0, 0, 0, 0, 0, 0, 0], "Ti from the precursor alone, with no sink for its carbon": [0, 0, 0, 0, 0, 0, 0], "Ti from the precursor alone, if its residues can form solids, and its carbon graphite, with no barrier": [0, 0, 0, 0, 0, 0, 0], "C left in broken ligands by its first dose": [8.5, 8.1, 7.7, 7.4, 6.9, 5.8, 5.3], "at_400_°C_where_the_cycles_give_no_growth": {"left_on_each_nm2": {"Si*": 3.8, "Ti(Cp)*": 2.2, "Ti(cyclo[CCHCHCHCH])*": 0.63, "C*": 0.083}, "most_limiting_step": "Ti(cyclo[CCHCHCHCH])* → Ti* + cyclo[CCHCHCHCH]*, in the dose and purge of SiCl4. Its barrier on the bare face is 2.40 eV. Made ten times faster both ways, it raises the growth a few cycles later from 0.0017 to 0.014, the most of 21 tried that pile up no residue. Over the last 20 of 200 more cycles the mean growth is 0.01 with that haste, and 0.0017 without. It makes a bare adatom, which real growth may not need."}}, "optB88-vdW": {"outcomes": {"50 to 400 °C": "no growth of TiSi2, with solid SiC favoured", "425 °C": "no growth of TiSi2, with solid TiC favoured", "450 °C": "no growth of TiSi2, with solid SiC favoured", "475 to 650 °C": "no growth of TiSi2, with solid TiC favoured"}, "°C": [100, 150, 200, 250, 300, 350, 400], "Ti in a cycle": [0, 0, 0, 0, 0, 0, 0.012], "Si in a cycle": [0, 0, 0, 0, 0, 0, 0], "Ti from the precursor alone, with no sink for its carbon": [0, 0, 0, 0, 0, 0, 0], "Ti from the precursor alone, if its residues can form solids, and its carbon graphite, with no barrier": [0, 0, 0, 0, 0, 0, 0.0095], "still_changing_in_the_last_cycle": "425 and 550 to 575 °C", "C left in broken ligands by its first dose": [8.3, 8.1, 7.8, 7.2, 6.2, 4.9, 4.7], "at_400_°C_where_the_cycles_give_no_growth": {"left_on_each_nm2": {"Si*": 4.0, "C*": 1.5, "Ti(Cp)*": 1.2, "Ti(cyclo[CCHCHCHCH])*": 0.4}, "most_limiting_step": "None was confirmed. Making Ti(cyclo[CCHCHCHCH])* → Ti* + cyclo[CCHCHCHCH]* ten times faster both ways raises the growth a few cycles later from 0.012 to 0.061, the most of 26 tried that pile up no residue, but that gain fades. Over the last 20 of 200 more cycles the mean growth is 0.011 with that haste, and 0.0072 without. No other step was followed so long."}}, "RPBE": {"outcomes": {"50 to 650 °C": "no growth of TiSi2"}, "°C": [100, 150, 200, 250, 300, 350, 400], "Ti in a cycle": [0, 0, 0, 0, 0, 0, 0], "Si in a cycle": [0, 0, 0, 0, 0, 0, 0], "Ti from the precursor alone, with no sink for its carbon": [0, 0, 0, 0, 0, 0, 0], "Ti from the precursor alone, if its residues can form solids, and its carbon graphite, with no barrier": [0, 0, 0, 0, 0, 0, 0], "C left in broken ligands by its first dose": [0, 0, 0, 0, 0, 0, 0], "at_400_°C_where_the_cycles_give_no_growth": {"left_on_each_nm2": {"Si*": 3.8}, "most_limiting_step": "None was confirmed. Making Ti(Cp)* → Ti* + (Cp)* ten times faster both ways raises the growth a few cycles later from 7.6e-08 to 3e-07, the most of 22 tried that pile up no residue, but that gain fades. Over the last 20 of 200 more cycles the mean growth is 9.7e-08 with that haste, and 9.7e-08 without. No other step was followed so long."}}, "rev-vdW-DF2, if every adsorbate crowds every other": {"50 to 75 °C": "no growth of TiSi2, with solid SiC favoured", "100 to 250 °C": "no growth of TiSi2, with solid C favoured", "275 °C": "no growth of TiSi2, with solid TiC favoured", "300 °C": "no growth of TiSi2, with solid C favoured", "325 to 650 °C": "no growth of TiSi2, with solid TiC favoured"}, "rev-vdW-DF2, if a metal atom can join or leave the film with one halogen, as at a kink": {"50 to 650 °C": "no growth of TiSi2, with solid TiC favoured"}}, "one_simulated_cycle": {"about": "Cycle 100 of rev-vdW-DF2's simulation at 400 °C, on each nm². Only the largest amounts are given.", "doses": [{"dose": "Ti(CH3)2Cp2", "gases_given_off_less_taken_up": {"H2(g)": 0.2, "Ti(CH3)2Cp2(g)": -0.011}, "left_after_its_purge": {"Si*": 3.8, "Ti(cyclo[CCHCHCHCH])*": 1.0, "Ti(Cp)*": 0.77, "C*": 0.63}, "change_in_solids": {}}, {"dose": "SiCl4", "gases_given_off_less_taken_up": {"H2(g)": 0.19, "SiCl4(g)": -0.0052}, "left_after_its_purge": {"Si*": 3.8, "Ti(cyclo[CCHCHCHCH])*": 1.4, "C*": 0.65, "Ti(Cp)*": 0.4}, "change_in_solids": {"TiSi(s)": -0.021, "TiSi2(s)": 0.021}}, {"dose": "H2", "gases_given_off_less_taken_up": {"H2(g)": -0.44, "C2H4(g)": 0.058, "HCl(g)": 0.019}, "left_after_its_purge": {"Si*": 3.8, "Ti(Cp)*": 1.0, "Ti(cyclo[CCHCHCHCH])*": 0.73, "C*": 0.55}, "change_in_solids": {"TiSi(s)": 0.028, "TiSi2(s)": -0.022}}], "atoms_still_piling_up_in_each_cycle": {"H": 0.014, "C": 0.011}}, "simulated_window_up_to_400_°C": {"rev-vdW-DF2": "none", "r²SCAN+rVV10": "none", "optB88-vdW": "none", "RPBE": "none", "agreement": "No functional has one.", "rev-vdW-DF2, if every adsorbate crowds every other": "none", "rev-vdW-DF2, if a metal atom can join or leave the film with one halogen, as at a kink": "none"}}